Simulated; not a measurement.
{"formula": "MgV0.25Al1.75O4", "space_group": "Fd-3m", "property": "random alloy", "of": {"alloy": "Mg(V1-xAlx)2O4", "x": 0.875}, "method": {"name": "r²SCAN+U (U = 1 eV on V) on a special quasirandom cell of 56 atoms, at 0 K and without the entropy of mixing; the gap is HSE06's without spin–orbit coupling, from that cell's highest filled level to its lowest empty one", "program": "The DFT code, and icet 4.0 for the arrangement", "known_error": "In our tests on seven magnetic oxides of Ti or V, HSE06's gap was 0.9 to 2.2 eV wider than the measured one."}, "notes": ["The gap is that of one small arrangement, whose outermost levels may lie on a few atoms, so it can differ in a larger cell.", "In our tests two codes' mixing energies differed by up to 1.3 meV per atom, which here would be 0.04 eV in the interaction parameter.", "r²SCAN+U can choose the wrong magnetic order for an end member, or give one to a crystal that really has none.", "The cell holds only 2 V atoms, so it is a rough stand-in for a random alloy.", "The distances are means over each shared site's 6 nearest atoms.", "The formation energy is relative to hcp Mg, fcc Al, V's fitted energy and O₂'s fitted energy."], "values": {"band_gap_eV": 3.31, "mixing_energy_meV_per_atom": 6.6, "interaction_parameter_eV_per_shared_site": 0.21, "formation_energy_eV_per_atom": -3.252, "net_spin_moment_μB_per_atom": 0.0, "mean_sizes_of_spin_moments_in_atomic_spheres_μB": {"V": 1.52}, "density_g_per_cm3": 3.66, "volume_Å3_per_atom": 9.6, "volume_above_vegards_law_percent": 0.1, "mean_nearest_neighbour_distances_Å": {"V–O": 2.01, "Al–O": 1.92}}, "structure": {"origin_choice": 2, "cell": {"a": 8.131}, "sites": [["Mg", "8a", 0.125, 0.125, 0.125], [{"V": 0.125, "Al": 0.875}, "16d", 0.5, 0.5, 0.5], ["O", "32e", 0.2632, 0.2632, 0.2632]], "relaxed_in": "r²SCAN+U", "starting_structure": "one between the relaxed MgV2O4 and MgAl2O4, both begun in the structure of MgV2O4, which is a measured one from the Crystallography Open Database"}, "ground_state": {"method": "r²SCAN+U", "program": "dft", "energy_above_hull_meV_per_atom": 7}, "notes_on_the_results": {"notes": ["The cell's spins were started in the antiferromagnetic order that was found for MgV2O4, with its ions' orbitals filled as in the end members. No other start was tried, so a lower state may exist, and a real alloy's spins may be disordered. The mixing energy is taken from each end member's own lowest state, which for MgAl2O4 has no moments.", "The search for the arrangement kept half of the Al atoms on the sites of each direction of spin, as a random alloy has them on average.", "The structure is the supercell's average, in MgV2O4's symmetry, and the atoms lie up to 0.13 Å from its sites. A learned potential took the relaxation's first steps, and DFT finished it."]}, "run_times": {"this_property": ["r²SCAN+U single point (14 atoms, 4×4×4 k-mesh, spin-polarised): 11 s on 4 vCPUs (AMD EPYC).", "r²SCAN+U search for the lowest filling of the orbitals, 3 runs (spin-polarised, light settings): from 22 s (28 atoms, 8 k-points) to 4.5 min (14 atoms, 16 k-points) on 4 vCPUs (AMD EPYC), summing to 6.6 min.", "r²SCAN+U single point, 14 runs: from 6 s (14 atoms, 4×4×4 k-mesh, light settings) to 37 s (14 atoms, 4×4×4 k-mesh, spin-polarised) on 4 vCPUs (AMD EPYC), summing to 4.5 min.", "r²SCAN+U single point, 3 runs (spin-polarised): from 10 s (28 atoms, 32 k-points, light settings) to 7.2 min (56 atoms, 96 k-points) on 16 vCPUs, summing to 7.5 min.", "r²SCAN+U relaxation (14 atoms, 4×4×4 k-mesh, spin-polarised, 7 steps): 19 s on 4 vCPUs (AMD EPYC).", "r²SCAN+U relaxation, 6 runs (spin-polarised): from 8 s (14 atoms, 288 k-points, 2 steps) to 8.6 min (56 atoms, 3×3×3 k-mesh, 7 steps) on 16 vCPUs, summing to 10 min.", "r²SCAN+U single point with band energies, 4 runs (spin-polarised): from 22 s (28 atoms, 144 k-points, bands at 53 k-points) to 22 min (56 atoms, 96 k-points, bands at 107 k-points) on 16 vCPUs, summing to 31 min.", "The learned potential PET-MAD, first guess at the structure, which DFT may not use (28 atoms): 15 s on 4 vCPUs (AMD EPYC).", "r²SCAN single point, 4 runs: from 9 s (14 atoms, 7×7×7 k-mesh) to 24 s (28 atoms, 36 k-points, spin-polarised) on 4 vCPUs (Intel Xeon), summing to 75 s.", "r²SCAN relaxation, 2 runs (28 atoms, 36 k-points, 6 steps): 8 to 11 s each on 16 vCPUs (Intel Xeon).", "r²SCAN relaxation (28 atoms, 36 k-points, 2 steps): 15 s on 4 vCPUs (Intel Xeon).", "r²SCAN single point with band energies, 2 runs (14 atoms, 7×7×7 k-mesh): 8 s (bands at 9 k-points) and 10 s (bands at 33 k-points) on 4 vCPUs (Intel Xeon).", "The learned potential PET-OMat, relaxations of the shaken end members, with the choice of their supercell (56 atoms): 29 s on 4 vCPUs (AMD EPYC).", "icet and the learned potential PET-OMat, search for a special quasirandom structure, and its relaxation to start DFT from, 2 runs (56 atoms): 30 to 53 s each on 4 vCPUs (AMD EPYC).", "r²SCAN+U relaxation, unconverged (56 atoms, 3×3×3 k-mesh, spin-polarised, 6 steps): 5.2 min on 16 vCPUs (Intel Xeon).", "HSE06 single point with band energies (56 atoms, 3×3×3 k-mesh, bands at 5 k-points, spin-polarised): 15 min on 32 vCPUs (Intel Xeon).", "Together these used 23 vCPU-hours.", "Its runs, timed or not, include those on its pure end members."]}}